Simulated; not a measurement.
{"kind": "the pinning of a ferroelectric domain wall by a point defect", "material": "AlN", "phase": "wurtzite (P6₃mc), whose non-polar parent has flat hexagonal layers. That phase is assumed, and needn't be the stable one, nor switch in practice", "condition": "on its own relaxed lattice", "wall": "180° wall on (10-10), the zigzag inversion boundary IDB*", "defect": "Sc in place of Al paired with a vacancy of N, with a charge of +1", "site": "at (0.333, 0.667, 0) and (0.667, 0.333, 0) of the non-polar parent's cell", "method": "Plane-wave PAW DFT at 0 K, with no applied field and no zero-point energy, in our DFT code, whose builds are named with the runs below. The main method is r²SCAN+rVV10, on whose forces the structures were relaxed. The periodic cell has 216 sites and two walls, and is 24 Å long. Its vectors are held at the clean cell's, midway through a step. The defect repeats every 9.3 Å along the wall, one to 93 Å², and every energy is for that area. A uniform background balances its charge, with no correction. Its images make a charged sheet, whose field can attract a wall that is more polarisable than a domain. One wall was put at 4 places, 2.7 Å apart. At each, the defect began on its own site, wherever the switching had carried that, and its diffusion wasn't searched. Deep in a domain the defect lies 6.7 Å or more from either wall. Each time DFT relaxed it, the learned potential PET-MAD then relaxed 11 shaken copies, and DFT tried the lowest other forms that it found, and those from the wall's other places, if any. A wall's stated distance leaves out any slide or lean of under a fifth of a step. At its lowest place, the host's moves and any empty site count from a clean cell whose wall lies only about there, which can shift them by 0.1 Å or more. A climbing elastic band joins each place to the next. It began on the clean wall's path, and on another too where PET-MAD found a lower one from other orders of the moving rows. The wall was held flat, so that all the rows of atoms in one plane reverse together, and PET-MAD proposed the band's steps. A wall that moves row by row meets lower barriers. The values in r²SCAN, PBEsol, LDA and HSE06 are single points on the main method's structures, stretched to each one's own lattice, which tend to agree better than separate relaxations would. Our DFT code's energies are on a shifted 2×2×1 k-mesh, at a cutoff of 540 eV (510 in HSE06). Its search for lower electronic states was on for each of those points. They began as closed shells, and all of the main method's were also tested with spin.", "numerical_checks": "For 55 cases in AlN, GaN and ZnO, a cell of 1.5 or 2 times the area, with longer columns, changed 54 bindings by 0.012 eV on average (7% of their mean size, and 0.15 eV at most, though some under 0.04 eV rose by half or more), and one by 0.22 eV, or 46% (GaN's N vacancy with a charge of +3, which took another form in the wider cell). But the barrier through the defect, less the clean wall's, fell in 46 of the 47 that have one, on average by about 100% of its mean size, and in nine enough to change its sign. For three defects in PbTiO₃, at 2.25 times the area, those two changes were 27% and 87%. For six at HfO₂'s Pbca wall, at twice the area, they were 7% and 104%, and for a charged vacancy the second changed sign. At another of HfO₂'s (010) walls three bindings fell by 8 to 38%, most for a charged vacancy that had held the wall partway through a step. So barriers, and such bindings, hold only for the cell that is named. Other walls of fluorites, and the niobates, hadn't been compared so. In 16 cases VASP's bindings on the same structures differed by 4% on average. Three times as many shaken copies changed none of 15 defects in AlN, HfO₂ and PbTiO₃ by over 1 meV, but shakes can miss a lower form altogether. Only fluorites can have had such starts, and the method says if they did. ", "series": ["The 180° wall on (10-10), the zigzag inversion boundary IDB*, in AlN, on its own relaxed lattice, with a defect at (0.333, 0.667, 0) and (0.667, 0.333, 0) of the non-polar parent's cell, in a supercell of 216 sites, changing the defect"], "lab_check": "No measured barrier or binding energy was found, nor any directly measured wall energy, so those are unchecked. The main method met five of six marks on walls' structure and gap, which were set beforehand. At GaN's (10-10) wall one domain's Ga layers lie 7.5 pm along c from the other's N layers, against a measured 8 ± 1 (7% less), and the wall expands by 4.7 pm, against 0 ± 4, which is the miss (1.7% of the planes' spacing; Labat et al., doi:10.1021/acsnano.5b03857). That plane is lower than (11-20), as is seen. The gap there is unchanged within 0.4%, where luminescence suggests a fall of 0.55% (arXiv:1607.04036). That met its mark only barely, so small changes of a gap shouldn't be trusted. In GaN with 31% Sc, the steps between facing columns are 2% larger for the metals, and 15% smaller for N, than those imaged in a film that its authors modelled at that share (arXiv:2312.08645).", "frame": "The wall lies in the xy plane, with the domain A above it and B below, and a step moves it upwards, so that B grows. From the non-polar parent, A's cations are shifted against its anions towards +x, and B's towards −x, and at a 90° wall both towards +z as well. A row is a line of atoms along x.", "meanings": "The binding energy is how far the lowest of the wall's places lies below the defect deep in the domain that it prefers. It's about zero or negative for a defect that repels the wall. The highest climb is the largest rise from any place to a later one as the wall passes, where steps beyond those calculated are taken to have the clean barrier.", "binding_energy_eV": {"r²SCAN+rVV10": 0.247, "r²SCAN": 0.236, "PBEsol": 0.232, "LDA": 0.246, "HSE06": 0.259}, "energy_deep_in_B_less_that_deep_in_A_eV": {"r²SCAN+rVV10": 0.0, "r²SCAN": 0.0, "PBEsol": -0.001, "LDA": 0.0, "HSE06": 0.0}, "clean_wall's_barrier_eV": {"r²SCAN+rVV10": 3.109, "r²SCAN": 3.11, "PBEsol": 2.868, "LDA": 2.976, "HSE06": 3.071}, "barrier_of_the_step_through_the_defect_upwards_and_downwards_eV": {"r²SCAN+rVV10": [2.278, 2.377], "r²SCAN": [2.28, 2.378], "PBEsol": [2.112, 2.188], "LDA": [2.19, 2.27], "HSE06": [2.26, 2.381]}, "highest_climb_to_pass_the_defect_upwards_and_downwards_eV": {"r²SCAN+rVV10": [3.373, 3.397], "r²SCAN": [3.364, 3.386], "PBEsol": [3.113, 3.128], "LDA": [3.234, 3.254], "HSE06": [3.352, 3.361]}, "agreement": "The methods agree on the sign of the defect's binding energy to the wall, and span 10% of the largest value. The methods agree on the sign of the barrier of the step through the defect, as the mean of its two directions, less the clean wall's, and span 8% of the largest value. The methods agree on the sign of the highest climb to pass the defect, in the harder direction, less the clean wall's barrier, and span 10% of the largest value.", "as_the_wall_passes": {"states": ["defect deep in A", "wall 4.0 Å below the pair's middle", "top of band 1", "wall 1.3 Å below the pair's middle", "top of band 2", "wall 1.3 Å above the pair's middle", "top of band 3", "wall 4.0 Å above the pair's middle", "defect deep in B"], "energies_eV": {"r²SCAN+rVV10": [0.0, 0.003, 3.149, -0.149, 2.129, -0.247, 3.125, -0.021, 0.0], "r²SCAN": [0.0, 0.002, 3.151, -0.138, 2.142, -0.236, 3.128, -0.022, 0.0], "PBEsol": [0.0, 0.004, 2.895, -0.156, 1.956, -0.233, 2.881, -0.019, -0.001], "LDA": [0.0, 0.005, 3.007, -0.167, 2.023, -0.247, 2.987, -0.019, 0.0], "HSE06": [0.0, 0.004, 3.101, -0.139, 2.121, -0.26, 3.092, -0.023, 0.0]}}, "in_r²SCAN+rVV10": {"clean_wall_energy_mJ_per_m2": 257, "single_domain": {"lattice_Å": {"a": 3.104, "c": 4.973}, "change_of_polarisation_as_the_wall_passes_by_Berry_phases_µC_per_cm2": 269.7}, "deep_in_A": {"Sc in place of Al": {"distances_to_the_nearest_counter_ions_Å": [2.01, 2.02, 2.07, 2.88, 3.54], "Bader_charge": 1.79}, "a vacancy of N": {"distances_of_the_nearest_counter_ions_from_the_empty_site_Å": [1.79, 1.93, 1.96, 1.99, 3.12]}, "from_the_first_part_to_the_second_Å": [-0.49, 1.49, 0.86], "furthest_move_of_a_host_atom": "N, by 0.12 Å"}, "deep_in_B": {"Sc in place of Al": {"distances_to_the_nearest_counter_ions_Å": [2.01, 2.02, 2.07, 2.88, 3.54], "Bader_charge": 1.79}, "a vacancy of N": {"distances_of_the_nearest_counter_ions_from_the_empty_site_Å": [1.79, 1.93, 1.95, 1.99, 3.12]}, "from_the_first_part_to_the_second_Å": [0.49, 1.49, 0.86], "furthest_move_of_a_host_atom": "N, by 0.12 Å"}, "at_the_lowest_of_the_wall's_places": {"Sc in place of Al": {"distances_to_the_nearest_counter_ions_Å": [2.0, 2.03, 2.09, 2.94, 3.49], "Bader_charge": 1.8}, "a vacancy of N": {"distances_of_the_nearest_counter_ions_from_the_empty_site_Å": [1.73, 1.82, 1.84, 2.51, 3.14]}, "from_the_first_part_to_the_second_Å": [0.48, 1.46, 0.8], "furthest_move_of_a_host_atom": "Al, by 0.60 Å"}}, "from_the_last_filled_level_to_the_first_empty_one_on_the_k-mesh_deep_in_A_deep_in_B_and_at_the_lowest_place_eV": {"about": "The charged sheet bends the bands across this cell, which can narrow these by 1 eV or more, and in a squat cell its images can widen them. So they're neither the crystal's gap nor a lone defect's level.", "r²SCAN+rVV10": [3.16, 3.16, 2.98], "HSE06": [3.8, 3.8, 3.65], "with_the_walls_and_no_defect": {"r²SCAN+rVV10": 5.5, "HSE06": 6.26}}, "structure_in_r²SCAN+rVV10": {"about": "The atoms within 3.9 Å of the first-named part of the defect at the lowest of the wall's places, in Å from it.", "atoms": ["Sc 0.000 0.000 0.000", "N 0.513 -1.736 0.855", "N 0.520 -0.106 -1.956", "N -2.085 -0.071 -0.057", "N 2.935 -0.107 -0.069", "Al -0.119 3.003 0.009", "Al 2.421 -1.685 0.827", "Al 2.401 -0.103 -1.909", "Al 0.606 1.524 2.618", "Al -2.656 1.469 0.809", "Al -0.102 1.452 -2.793", "Al -2.590 -1.655 0.806", "Al -2.595 -0.101 -1.886", "Al -0.106 -3.221 -0.065", "Al 0.596 -1.655 2.719", "Al -0.098 -1.672 -2.785", "Al 2.989 1.477 0.886", "N 0.003 -0.050 3.493", "N 0.476 2.967 -1.804", "N -2.028 2.996 -0.056", "N -1.997 1.449 -2.762", "N 0.490 -3.212 -1.854", "N -1.991 -3.195 -0.071", "N -1.997 -1.654 -2.756"]}, "run_times": ["r²SCAN+rVV10 relaxation of the unit cell in our DFT code, with starts or steps proposed by the learned potential PET-MAD, and its Berry phases (4 atoms): 26 s on 8 vCPUs (AMD EPYC).", "r²SCAN+rVV10 relaxations and elastic bands of a clean wall in our DFT code, with starts or steps proposed by the learned potential PET-MAD (36 atoms): 259 s on 8 vCPUs (AMD EPYC).", "r²SCAN+rVV10 single points in our DFT code, with a search for lower electronic states, 2 runs (36 to 216 atoms): 39 to 346 s each on 8 vCPUs (AMD EPYC).", "r²SCAN+rVV10 relaxations and elastic bands of the clean wall in the defect's cell, in our DFT code, with starts or steps proposed by the learned potential PET-MAD (216 atoms): 1,138 s on 16 vCPUs (AMD EPYC).", "r²SCAN+rVV10 relaxations of the defect with the wall at one place, in our DFT code, with starts or steps proposed by the learned potential PET-MAD, 6 runs (215 atoms): 95 to 202 s each on 16 vCPUs (AMD EPYC).", "r²SCAN+rVV10 relaxations in our DFT code, where the defect's forms at the wall's places differed, from each other's (215 atoms): 275 s on 16 vCPUs (AMD EPYC).", "r²SCAN+rVV10 elastic bands of one step of the wall, in our DFT code, with starts or steps proposed by the learned potential PET-MAD, 3 runs (215 atoms): 695 to 1,089 s each on 16 vCPUs (AMD EPYC).", "r²SCAN relaxation of the unit cell in our DFT code, with starts or steps proposed by the learned potential PET-MAD, and its Berry phases (4 atoms): 22 s on 8 vCPUs (AMD EPYC).", "r²SCAN single points in our DFT code, with a search for lower electronic states (216 atoms): 166 s on 8 vCPUs (AMD EPYC).", "PBEsol relaxation of the unit cell in our DFT code, with starts or steps proposed by the learned potential PET-MAD, and its Berry phases (4 atoms): 20 s on 8 vCPUs (AMD EPYC).", "PBEsol single points in our DFT code, with a search for lower electronic states (216 atoms): 149 s on 8 vCPUs (AMD EPYC).", "LDA relaxation of the unit cell in our DFT code, with starts or steps proposed by the learned potential PET-MAD, and its Berry phases (4 atoms): 17 s on 8 vCPUs (AMD EPYC).", "LDA single points in our DFT code, with a search for lower electronic states (216 atoms): 111 s on 8 vCPUs (AMD EPYC).", "HSE06 relaxation of the unit cell in our DFT code, with starts or steps proposed by the learned potential PET-MAD (4 atoms): 19 s on 8 vCPUs (AMD EPYC).", "HSE06 single points in our DFT code, with a search for lower electronic states, 2 runs (215 to 216 atoms): 57 to 99 s each on one H200.", "r²SCAN+rVV10 single points in our DFT code, with a search for lower electronic states (215 atoms): 2,041 s on 16 vCPUs (AMD EPYC).", "r²SCAN single points in our DFT code, with a search for lower electronic states (215 atoms): 519 s on 16 vCPUs (AMD EPYC).", "PBEsol single points in our DFT code, with a search for lower electronic states (215 atoms): 197 s on 16 vCPUs (AMD EPYC).", "LDA single points in our DFT code, with a search for lower electronic states (215 atoms): 157 s on 16 vCPUs (AMD EPYC)."]}